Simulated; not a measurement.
{"formula": "HfV2Pd8", "space_group": "C2/m", "property": "altermagnetism and spin splitting", "method": {"name": "r²SCAN", "program": "dft", "known_error": "Its classing of a given order agreed with a second analysis for all 137 antiferromagnets in our tests, so it is as sure as the calculated order and structure."}, "notes": ["These values belong to the calculated collinear order, which may well not be the real one, and another order would have others.", "In the calculated order, spins are opposed in half of the V–V pairs at 2.91 Å and in all at 3.95 Å. The real crystal's pattern can be another.", "The values leave out spin–orbit coupling.", "The remaining notes are on the crystal's structure and ground state.", "A non-collinear magnetic order, of which none was calculated, may be lower.", "r²SCAN can give a metal moments that are too large, or that the real one lacks, and can choose the wrong order."], "values": {"is_altermagnet": false, "largest_spin_moment_within_a_sphere_μB": 1.82}, "structure": {"cell": {"a": 14.088, "b": 3.952, "c": 6.243, "beta": 106.51}, "sites": [["Hf", "2a", 0, 0, 0], ["V", "4i", 0.2753, 0, 0.3542], ["Pd", "4i", 0.0993, 0, 0.4587], ["Pd", "4i", 0.1825, 0, 0.918], ["Pd", "4i", 0.3582, 0, 0.8054], ["Pd", "4i", 0.4546, 0, 0.2725]], "relaxed_in": "r²SCAN", "starting_structure": "a calculated one from the Alexandria database"}, "ground_state": {"method": "r²SCAN", "program": "dft", "energy_above_hull_meV_per_atom": 59, "magnetic_order": "antiferromagnetic"}, "notes_on_the_results": {"notes": ["It isn't an altermagnet, since a translation takes one spin's atoms to the other's, which makes the two spins' bands the same at every k-point. None of the orders that were searched is one."]}}